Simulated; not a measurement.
{"formula": "Li5CoH8", "space_group": "Cmmm", "property": "relaxed structure and formation energy", "method": {"name": "r²SCAN", "program": "dft", "known_error": "On compounds other than oxides and halides in our tests, it missed measured formation enthalpies by 0.06 eV per atom and volumes by 1.6% on average. Its competing phases and elements may have used any of our builds. Put on one zero, their energies agreed within 0.13 meV per atom in nine of ten, but about one magnetic run in fifty ended in another state."}, "notes": ["A learned potential took the relaxation's first steps, and DFT finished it. No distortion of lower symmetry was looked for, except any that an order of spins or orbitals brings, so the crystal may be unstable against one.", "The hull is built from a list of measured and predicted phases of these elements, in the same method. Most of those were relaxed by a learned potential and then loosely by DFT, which in a few left the potential's cell as it was.", "In our tests the cohesive energies of 22 transition metals missed by 0.4 eV per atom on average, and a compound carries its elements' errors in proportion.", "The formation energy leaves out zero-point energy, which matters with so much hydrogen.", "A label such as Li1 counts that element's sites, in the structure's order.", "The formation energy is relative to bcc Li, ferromagnetic fcc Co (lower in r²SCAN than its usual form) and H₂ molecules.", "Our list of phases has no other structure of this formula, so none was compared.", "The gap in r²SCAN is typically 20 to 30% too narrow, by our tests."], "structure": {"cell": {"a": 5.526, "b": 7.63, "c": 5.514}, "sites": [["Li", "2a", 0, 0, 0], ["Li", "8m", 0.25, 0.25, 0.2498], ["Co", "2d", 0, 0, 0.5], ["H", "4i", 0, 0.2585, 0], ["H", "4j", 0, 0.2008, 0.5], ["H", "8o", 0.1997, 0, 0.3058]], "relaxed_in": "r²SCAN", "before_relaxation": {"source": "a calculated one, made by putting other elements into a structure from the Materials Project or the Crystallography Open Database and relaxing it with the learned potential PET-OMat", "space_group": "Cmmm", "cell": {"a": 5.54, "b": 7.684, "c": 5.501}, "sites": [["Li", "2a", 0, 0, 0], ["Li", "8m", 0.25, 0.25, 0.2493], ["Co", "2d", 0, 0, 0.5], ["H", "4i", 0, 0.2589, 0], ["H", "4j", 0, 0.2008, 0.5], ["H", "8o", 0.2006, 0, 0.304]]}}, "values": {"formation_energy_eV_per_atom": -0.392, "energy_above_hull_meV_per_atom": 20, "cohesive_energy_eV_per_atom": 2.63, "band_gap_eV": 2.76, "gap_is_direct": false, "least_direct_gap_eV": 2.97, "density_g_per_cm3": 1.45, "volume_Å3_per_atom": 8.3, "magnetic_order": "none", "dimensions_of_bonding": 3, "is_polar": false, "nearest_neighbours_Å": {"Co–H": 1.53, "Li–H": 1.95}, "neighbours": {"Li1": "6 H (2 at 1.97 and 4 at 2.02 Å) [LiH₆ octahedron, angles 66 to 114°]", "Li2": "6 H (4 at 1.95 and 2 at 1.99 Å) [LiH₆ octahedron, angles 67 to 100°]", "Co": "6 H (2 at 1.53 and 4 at 1.54 Å) [CoH₆ octahedron]", "H1": "5 Li (4 at 1.95 and 1 at 1.97 Å)", "H2": "1 Co at 1.53 Å and 4 Li at 1.99 Å", "H3": "1 Co at 1.54 Å and 3 Li (2 at 1.95 and 1 at 2.02 Å)"}, "shortest_distances_of_other_pairs_Å": {"Li–Li": 2.73, "Li–Co": 2.73}, "lowest_mixture_of_other_formulas": [{"formula": "Li3CoH6", "space_group": "P-31c", "share_of_atoms": 0.714, "formation_energy_eV_per_atom": -0.389, "structure_is_from": "our own calculations"}, {"formula": "LiH", "space_group": "Fm-3m", "share_of_atoms": 0.286, "formation_energy_eV_per_atom": -0.468, "structure_is_from": "the Materials Project"}], "energy_above_that_mixture_meV_per_atom": 20}, "notes_on_the_results": {"notes": ["Through its 6 H, Li1 shares edges with 8 Li and 2 Co. Through its 6 H, Li2 shares edges with 6 Li and 2 Co, and corners with 6 Li (Li–H–Li 155 to 176°). Through its 6 H, Co shares edges with 10 Li.", "No moments survive from a start with parallel spins.", "The band gap is indirect, from the zone-boundary point k = (0, 0, 0.5) to the zone-boundary point k = (0, 1, 0.5). The least direct gap lies at the zone-boundary point k = (0, 1, 0.5). Here k is in the reciprocal axes of the conventional cell."]}, "run_times": {"relaxation_and_ground_state": ["The learned potential PET-OMat, first guess at the structure, which DFT may not use (14 atoms): 9 s on 4 vCPUs (AMD EPYC).", "r²SCAN single point, 2 runs (14 atoms): 9 s (72 k-points, spin-polarised) and 15 s (384 k-points) on 4 vCPUs (Intel Xeon).", "r²SCAN relaxation (14 atoms, 72 k-points, 7 steps): 13 s on 4 vCPUs (Intel Xeon).", "r²SCAN single point with band energies, 2 runs (14 atoms, 72 k-points): 4 s (bands at 21 k-points) and 5 s (bands at 95 k-points) on 4 vCPUs (Intel Xeon).", "Together these used 3.7 vCPU-minutes."]}}